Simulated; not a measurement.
{"step": "H2* + Cl* → HCl* + H*", "covered_by": "Cl*, 10 in the cell, or 8.1 a nm²", "face": "tetragonal MoSi₂(112)", "about": "Part of a network of reactions for the thermal atomic layer deposition of MoSi2 on itself. The slab was cut from the crystal at rev-vdW-DF2's lattice (a = 3.215, c = 7.867 Å), and is 8.3 Å thick, with its lowest 57% of atoms held and Si outermost. In rev-vdW-DF2 it had the lowest surface energy of 19 endings of 9 low-index faces that aren't polar, each in its smallest cell, at chemical potentials midway between those of the film's equilibria with its two neighbouring solids. In rev-vdW-DF2's tests of this slab with Cl, CO and an adatom, a finer k-mesh than the energies' moved an energy of adsorption by up to 0.02 eV (1.8%), a wider cell (where the site was the same) by 0.03 eV (2.3%), and more held layers by 0.09 eV (7.4%), where the percentages are of those energies' mean size. Its outer atoms shift off their symmetric places, in patterns that lie within 0.02 eV a cell of one another. The film is taken to be this form of the crystal, though it may grow in another, or be amorphous.", "method": "Plane-wave PAW DFT in our DFT code. rev-vdW-DF2 made the structures and vibrations, from starts that learned potentials proposed, and r²SCAN+rVV10, optB88-vdW and RPBE are single points on those structures. optB88-vdW is close kin to rev-vdW-DF2, so their agreement shows little. RPBE has no dispersion, so it binds large fragments too weakly, to the slab and to each other. A star marks what is adsorbed. Energies are electronic, with no zero-point energy unless they say so. PET-MAD ran with D3 dispersion. The slab is Mo24Si60, with its lowest 48 atoms held, in a cell of 1.24 nm² by 25 Å, with a dipole correction. Its k-mesh is 2×2 shifted for structures and 3×3 for energies, which are extrapolated from a Gaussian smearing of 0.2 eV. Each energy had a search for lower electronic states. rev-vdW-DF2's also tested for a magnet, and the other methods have spin only where it found one. In a bond or a structure the slab's atoms are marked (s) and the layer's (l), and z is from the slab's highest atom under the layer alone. Atoms count as bonded within 1.22 times the sum of their covalent radii plus 0.1 Å, and hollows of different stacking aren't told apart. Wavenumbers are with the slab held still, so by the reduced mass the stretch of a bond to one of its atoms is too low, by up to about half where that atom is much the lighter. The layer is held still too, so the stretch of a heavy atom's bond to one of its light atoms can be several times too low. The layer's copies are spectators, and whatever the equation names is added to them. Every structure has that same count, which stay whole on the slab but are arranged anew, and its energy is taken against the layer alone, as its own search arranged it, which needn't be the lowest way. What is added can squeeze the spectators into the rest of a small cell, which can cost more than on a wide face at this coverage. Only a metal atom that is added, bare or in a complex, may bond to spectators, and not if one of its ligands is their like. Any other bond to one counts as another species, and so as another step. Whether such a layer would form, or last at a process's temperature, isn't tested here. Each reactant and product is at its lowest found, in a cell of its own with the whole layer. But H2* was sought by landing the free molecule, so a lower form may lie behind a barrier. A path may pass through such a form, and the values still count from the given one.", "the_layer_alone_in_rev-vdW-DF2": {"copies_by_their_bonds": {"Cl to 1 Si": 7, "Cl to 1 Mo and 1 Si": 3}, "it_rebuilds_the_face": "It moves atoms of the slab by up to about 1.3 Å."}, "search": "The learned potential PET-MAD began 18 scans and 40 guesses with the bonds half made, tried tops in 112 further arrangements of the spectators, and refined the lowest. Another search began from a low pose of H2* that DFT had relaxed. DFT tried only the lowest few paths, and a lower one may exist. Moves between sites, of the spectators too, are taken to be faster than the step.", "known_errors": ["Against 15 barriers of small molecules on Ru, Rh, Ir and NiAl, derived from measurements (three are those of functionals that match molecular beams, one of them RPBE), the mean absolute error was 0.41 eV (46% of the mean size) in rev-vdW-DF2, 0.50 (55%) in r²SCAN+rVV10, 0.35 (39%) in optB88-vdW and 0.16 (18%) in RPBE. On average rev-vdW-DF2 put the 7 from the gas 0.56 eV (77%) too low, the 5 splittings on the surface 0.29 eV (31%) too low and the 3 recombinations 0.28 eV (22%) too high. In rev-vdW-DF2, 29 differences between them of over 0.2 eV (0.87 on average) were 58% off, and 86% had the right sign. So rev-vdW-DF2 missed our pass mark (0.2 eV and 25%, with differences under 50% off and 85% right in sign). RPBE met it. Trends between faces are barely tested. No measured case had a halogen, a precursor or a large ligand, or was on Mo or a silicide.", "That check is of clean faces. Among spectators only two values were checked, water's binding among O on Ru and CO's barrier to burning among O on Rh (with 0.44 of a layer, against the measured 0.5), and the mean absolute error was 0.18 eV (20% of the mean size) in rev-vdW-DF2, 0.33 (37%) in r²SCAN+rVV10, 0.18 (21%) in optB88-vdW and 0.27 (30%) in RPBE. These are too few for a pass.", "A lower arrangement may exist. A fragment that is no step's reactant has seldom had such a start.", "Of 161 random states and tops on covered faces, a search twice as long from another seed found one lower by over 0.1 eV for 29 (18%), by 1.12 eV at most, and only a higher one for 25. It found one for 1 of the 2 that had none.", "In 14 random cases with no spin in the narrower cells, VASP's r²SCAN+rVV10 gave the saddles' heights over their two ends within 0.008 eV of this program's on average (1.0% of their mean size), and 0.04 eV at worst."], "outcome": "The top is a saddle that was converged on DFT's forces, with a negative curvature along its mode. DFT relaxations from its two sides gave the structures before and after it. Those could stop at 0.05 eV/Å, so either may be a shelf and no true minimum.", "top_above_the_reactants_eV": {"covered": {"r²SCAN+rVV10": 1.23, "optB88-vdW": 1.32, "RPBE": 1.39}, "clean": {"rev-vdW-DF2": 1.17, "r²SCAN+rVV10": 1.18, "optB88-vdW": 1.24, "RPBE": 1.29}}, "top_above_the_products_eV": {"covered": {"rev-vdW-DF2": 1.33, "r²SCAN+rVV10": 1.34, "optB88-vdW": 1.34, "RPBE": 1.82, "range": "0.49 eV, 34% of their mean size (0.01 eV without RPBE)"}, "clean": {"rev-vdW-DF2": 0.4, "r²SCAN+rVV10": 0.43, "optB88-vdW": 0.44, "RPBE": 0.52}}, "reaction_energy_eV": {"covered": {"rev-vdW-DF2": -0.05, "r²SCAN+rVV10": -0.11, "optB88-vdW": -0.02, "RPBE": -0.44, "range": "0.42 eV, 271% of their mean size (0.09 eV without RPBE)", "signs": "too near zero to tell"}, "clean": {"rev-vdW-DF2": 0.77, "r²SCAN+rVV10": 0.75, "optB88-vdW": 0.8, "RPBE": 0.77}}, "rise_of_the_top_from_the_clean_face_eV": {"rev-vdW-DF2": 1.34, "r²SCAN+rVV10": 1.33, "optB88-vdW": 1.35, "RPBE": 1.82, "range": "0.49 eV, 34% of their mean size (0.02 eV without RPBE)", "signs": "agree"}, "rates": {"about": "By transition-state theory, at kT/h over the highest in free energy of the top and the two sides, with no tunnelling, diffusion or count of equivalent paths. Where two fragments meet, a constant is per site, and is to be multiplied by both coverages. The adsorbate's atoms vibrate harmonically on a rigid slab, with imaginary modes and those under 50 cm⁻¹ raised to that, which understates the entropy of what is loosely bound. They leave out the layer's own vibrations and the entropy of its arrangements.", "°C": [200, 300, 400], "forward": {"rev-vdW-DF2_zero_point_change_to_the_top_eV": 0.02, "rev-vdW-DF2_prefactor_over_the_top_at_300_°C_per_s": "2.5e+10", "log10_rate_constant_per_s": {"rev-vdW-DF2": [-3.2, -1.0, 0.6], "r²SCAN+rVV10": [-2.8, -0.6, 0.9], "optB88-vdW": [-3.7, -1.4, 0.2], "RPBE": [-4.4, -2.0, -0.3], "range": [1.6, 1.4, 1.2], "range_without_RPBE": [0.9, 0.8, 0.7]}}, "backward": {"rev-vdW-DF2_zero_point_change_to_the_top_eV": -0.03, "rev-vdW-DF2_prefactor_over_the_top_at_300_°C_per_s": "1.2e+11", "log10_rate_constant_per_s": {"rev-vdW-DF2": [-2.7, -0.3, 1.3], "r²SCAN+rVV10": [-2.8, -0.4, 1.2], "optB88-vdW": [-2.8, -0.4, 1.2], "RPBE": [-8.0, -4.7, -2.4], "range": [5.3, 4.4, 3.7], "range_without_RPBE": [0.1, 0.1, 0.1]}}}, "in_rev-vdW-DF2": {"apart": {"H2*": "it lies clear of the slab", "Cl*": "Cl to 1 Si", "HCl*": "it lies clear of the slab", "H*": "H to 1 Mo and 1 Si"}, "along_the_path": {"before": {"eV_against_the_top_on_the_structures_mesh": -0.75, "parting_H1–H2_Å": 0.76, "forming_H2–Cl3_Å": 2.74, "bonded": "Cl to 1 Si"}, "top": {"eV_against_the_top_on_the_structures_mesh": 0.0, "parting_H1–H2_Å": 1.03, "forming_H2–Cl3_Å": 1.61, "bonded": "H to 1 Si; Cl to 1 Si"}, "after": {"eV_against_the_top_on_the_structures_mesh": -1.05, "parting_H1–H2_Å": 3.99, "forming_H2–Cl3_Å": 1.3, "bonded": "H to 2 Si"}}, "at_the_top": {"bonds_to_the_slab_Å": {"H1–Si(s)": [1.7], "Cl3–Si(s)": [2.4]}, "own_bonds_Å": {"H2–Cl3": 1.61}, "bader_charge_e": -0.67, "bader_charges_e": {"H1": -0.45, "H2": 0.26, "Cl3": -0.48}, "work_function_eV": {"the_layer_alone": 5.91, "with_it": 5.89}, "wavenumbers_cm-1": "935i 94 147 210 541 906 911 1361 1554", "to_the_nearest_spectators_Å": ["Cl3–Cl(l) 3.18", "Cl3–Cl(l) 3.28", "Cl3–Cl(l) 3.51"], "structure_Å": "H1 0.00 0.00 -0.20; H2 -0.39 -0.39 0.67; Cl3 -1.40 -1.43 1.37; Si(s) -1.06 -1.08 -0.98; Cl(l) -0.62 -4.32 0.29; Cl(l) -1.76 1.83 1.42; Cl(l) 2.12 -1.46 1.34"}}, "notes_on_the_results": {"doubts": ["H2*, with the layer, moves an atom of the slab by about 1.78 Å, so it doesn't simply lie on the face as that was cut.", "Cl*, with the layer, moves an atom of the slab by about 1.34 Å, so it doesn't simply lie on the face as that was cut.", "HCl*, with the layer, moves an atom of the slab by about 1.78 Å, so it doesn't simply lie on the face as that was cut.", "H*, with the layer, moves an atom of the slab by about 1.33 Å, so it doesn't simply lie on the face as that was cut.", "The top, with the layer, moves an atom of the slab by about 1.79 Å, so it doesn't simply lie on the face as that was cut."]}, "run_times": ["a search for a fragment's layers with the learned potential PET-MAD (102 atoms): 1,778 s on 16 vCPUs (AMD EPYC).", "anneals by molecular dynamics, and relaxations with a learned potential, and not DFT (94 atoms): 93 s on one shared H100.", "relaxations with a learned potential, and not DFT (94 atoms): 1 s on one shared H100.", "rev-vdW-DF2 relaxation of a slab in our DFT code, 5 runs (94 atoms): 45 to 323 s each on 16 vCPUs (AMD EPYC, Intel Xeon).", "rev-vdW-DF2 single point on a slab in our DFT code, with a search for lower electronic states, 5 runs (94 to 97 atoms): 82 to 420 s each on 16 vCPUs (AMD EPYC, Intel Xeon).", "a search for a fragment's poses with the learned potential PET-MAD (86 atoms): 152 s on 16 vCPUs (AMD EPYC).", "a search for a step's saddles with the learned potential PET-MAD, 4 runs (87 to 97 atoms): 1,228 to 2,695 s each on 16 vCPUs (AMD EPYC, Intel Xeon).", "a search for a fragment's poses among spectators with the learned potential PET-MAD (96 atoms): 554 s on 16 vCPUs (AMD EPYC).", "rev-vdW-DF2 search for a saddle and its ends in our DFT code, with the learned potential PET-MAD choosing the steps, 3 runs (97 atoms): 901 to 1,247 s each on 16 vCPUs (AMD EPYC, Intel Xeon).", "r²SCAN+rVV10 single point on a slab in our DFT code, with a search for lower electronic states, 3 runs (94 to 97 atoms): 91 to 280 s each on 16 vCPUs (AMD EPYC, Intel Xeon).", "optB88-vdW single point on a slab in our DFT code, with a search for lower electronic states, 3 runs (94 to 97 atoms): 32 to 101 s each on 16 vCPUs (AMD EPYC, Intel Xeon).", "RPBE single point on a slab in our DFT code, with a search for lower electronic states, 3 runs (94 to 97 atoms): 29 to 65 s each on 16 vCPUs (AMD EPYC, Intel Xeon).", "rev-vdW-DF2 force constants of an adsorbate by finite differences in our DFT code (97 atoms): 258 s on 16 vCPUs (AMD EPYC)."]}